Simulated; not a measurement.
{"formula": "Y4AuTe", "space_group": "Pnma", "property": "Bader charges", "method": {"name": "r²SCAN, with Bader's analysis of the density", "program": "our DFT code", "known_error": "In our tests on over 100 crystals, our DFT code's and VASP's mean charges of an element differed by 0.01 e in the median, and by about 0.3 e at most, in perchlorates, where our DFT code's match a calculation with all the electrons."}, "notes": ["Sites are numbered by element in the order of the structure's list, and are given only where an element's atoms differ by 0.05 e or more.", "A Bader charge is not an oxidation state: in a salt it's usually smaller, and in an alloy it also counts how the atoms share the space.", "Our own script averages the atoms' charges, and gives any maximum of the density on a bond between two like atoms of a non-metal or metalloid to those atoms.", "Electrons between the atoms, as in an electride, count as an atom's unless the density has a maximum there.", "The values leave out spin–orbit coupling.", "The remaining notes are on the crystal's structure and ground state.", "r²SCAN can give a metal moments that are too large, or that the real one lacks, and can choose the wrong order."], "caution": "The crystal's structure or ground state is in some doubt; see the notes after the results.", "structure": {"cell": {"a": 8.395, "b": 4.064, "c": 19.373}, "sites": [["Y", "4c", 0.0228, 0.25, 0.2167], ["Y", "4c", 0.015, 0.25, 0.9298], ["Y", "4c", 0.1281, 0.25, 0.4429], ["Y", "4c", 0.1563, 0.25, 0.6503], ["Au", "4c", 0.2429, 0.25, 0.0506], ["Te", "4c", 0.2764, 0.25, 0.8114]], "relaxed_in": "r²SCAN", "starting_structure": "a calculated one from the Alexandria database"}, "values": {"mean_charges_e": {"Y": 1.15, "Au": -2.75, "Te": -1.84}, "charges_of_unlike_sites_e": {"Y1": 1.06, "Y2": 1.0, "Y3": 1.36, "Y4": 1.17}, "mean_basin_volumes_Å3": {"Y": 21.4, "Au": 39.1, "Te": 40.5}}, "ground_state": {"method": "r²SCAN", "program": "our DFT code", "energy_above_hull_meV_per_atom": 44, "magnetic_order": "ferromagnetic", "kind_of_order_is_decided_in_this_method": false}, "notes_on_the_results": {"notes": ["The remaining notes are on the crystal's structure and ground state.", "The magnetic order is undecided, since the lowest states are too close to rank with confidence."]}, "run_times": {"this_property": ["Our DFT code, r²SCAN single point with Bader charges (24 atoms, 140 k-points, spin-polarised): 2.8 min on 16 vCPUs (Intel Xeon)."]}}